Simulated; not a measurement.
{"formula": "As2Se3", "space_group": "C2/m", "property": "point defect", "of": {"defect": "interstitial H"}, "method": {"name": "r²SCAN+rVV10 supercell at one k-point, searched from several starting structures in PBEsol, corrected for its size, and set against HSE06's band edges, with the energies of the states that are stable or nearly so from a larger supercell of 100 atoms", "program": "VASP 6.6.1, with our DFT code for the band edges and the permittivity, and pydefect 0.10.1 for the correction", "known_error": "Hydrogen's levels were 0.07 eV from measured ones on average in eight semiconductors; formation energies were 0.5 eV off for Schottky and Frenkel pairs, nearly all in halides, and a like calculation of neutral oxygen vacancies was 0.8 eV off; those tests had no larger supercell."}, "notes": ["Charges from +1 to −1 were calculated, in a supercell of 50 atoms whose images lie 9.5 Å apart. There, at one mean-value k-point, away from Γ, VASP relaxed 28 defect structures with PBEsol, and then, with r²SCAN+rVV10, the best at each charge that the defect held. A relaxation stops, often at its first step in the second functional, once it is predicted to gain under 4 meV more in the first or 8 meV in the second, and that gain is counted. One that runs out of steps may have up to 50 meV left. The size correction (after Kumagai and Oba) uses a static permittivity of 13 to 99 by axis.", "H₂ is taken as no richer than at 1000 K and 1 bar, and all else is at 0 K.", "Only its likeliest places were calculated, so a lower one may have been missed. Only the nearest neighbours are listed, so longer bonds may be left out.", "The remaining notes are on the crystal's structure and ground state.", "The measured crystal that matches it was made under high pressure, and may be only metastable at normal pressure.", "A real form can lie above another if it is made at high pressure or temperature. DFT can also misrank two forms, as r²SCAN puts rutile above anatase, and hcp Co above bcc."], "caution": "The crystal's structure or ground state is in some doubt; see the notes after the results.", "structure": {"cell": {"a": 13.679, "b": 3.734, "c": 9.503, "beta": 94.74}, "sites": [["As", "4i", 0.1154, 0, 0.4328], ["As", "4i", 0.2955, 0, 0.8623], ["Se", "4i", 0.1309, 0, 0.9661], ["Se", "4i", 0.2728, 0, 0.3346], ["Se", "4i", 0.4665, 0, 0.7111]], "relaxed_in": "r²SCAN+rVV10", "starting_structure": "a measured one from the Crystallography Open Database"}, "values": {"host_band_gap_eV": 1.06, "stable_charges": [1, -1], "transition_levels": [{"charges": "+1/-1", "above_valence_band_eV": 0.7, "below_conduction_band_eV": 0.35}], "formation_energy_with_fermi_level_at_valence_band_top_eV": {"+1": 0.83, "-1": 2.24}, "formation_energy_with_fermi_level_in_mid_gap_eV": 1.35, "growth_for_these_energies": {"favours_the_defect": "most", "chemical_potentials_from_elements_at_0_K_eV": {"H": -0.71}, "in_equilibrium_with": ["H₂ gas at 1000 K and 1 bar"]}}, "ground_state": {"method": "r²SCAN+rVV10", "program": "our DFT code", "energy_above_hull_meV_per_atom": 14, "magnetic_order": "none"}, "notes_on_the_results": {"notes": ["Aligned by the mean electrostatic potential, HSE06's valence-band top lies 0.13 eV below r²SCAN+rVV10's, and its conduction-band bottom 0.18 eV above r²SCAN+rVV10's, whose gap is 0.75 eV with the supercell's settings. Unless it is said below, a deep level stays put while those edges move, so its depth changes by that edge's shift.", "With r²SCAN+rVV10, VASP also relaxed the states that are stable or nearly so in a larger supercell, of 100 atoms whose images lie 13.7 Å apart, and corrected them likewise. That changed their energies by −0.02 eV at +1, −0.05 eV at 0 and +0.02 eV at −1. The results include those changes, while the structures and any other state's energy are the first cell's. Counting from the valence-band top, the first cell alone gave (+1/−1) at 0.69 eV.", "The level (+1/−1) takes more than one electron at once (negative U), and there the charge 0 lies 0.35 eV higher by a hydrogen-like estimate.", "At a charge of +1, it has 1 Se at 1.50 Å. At a charge of −1, it has 1 As at 1.57 Å.", "The remaining notes are on the crystal's structure and ground state.", "The crystal lies 14 meV per atom above another structure of this formula, a measured one (COD 9011471) in space group P2_1/c, whose strongest bonds, judged by their lengths, form layers.", "At its size, the gap in r²SCAN+rVV10 is typically 20 to 40% too narrow, by our tests, and can be under half the real one."]}, "run_times": {"this_property": ["Our DFT code, r²SCAN single point, 2 runs (10 atoms): 6 s (40 k-points) and 14 s (160 k-points) on 4 vCPUs (AMD EPYC).", "Our DFT code, r²SCAN single point with band energies, 2 runs (10 atoms, 108 k-points): 7 s (bands at 67 k-points) and 11 s (bands at 157 k-points) on 16 vCPUs (AMD EPYC).", "Our DFT code, r²SCAN single point with band energies, 5 runs (10 atoms): from 9 s (108 k-points, bands at 10 k-points) to 18 s (108 k-points, bands at 55 k-points) on 4 vCPUs (AMD EPYC), summing to 65 s.", "Our DFT code, HSE06 single point with band energies (10 atoms, 81 k-points, bands at 13 k-points): 4.7 min on 16 vCPUs (AMD EPYC).", "Our DFT code, r²SCAN DFPT Γ-point phonons, permittivity and Born charges with their ground state (10 atoms, 108 k-points, 450-point k-mesh for the density and further k-points of its own for the field's response): 3.0 min on 16 vCPUs (AMD EPYC).", "pydefect, finite-size charge corrections, 29 runs: 2 to 4 s each on 4 vCPUs, summing to 77 s.", "Its runs, timed or not, include those on the perfect crystal, and any on an element, but not those behind its hull of competing phases."]}}